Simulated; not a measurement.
{"formula": "BaMgAgAu", "space_group": "R3m", "property": "relaxed structure and formation energy", "method": {"name": "r²SCAN", "program": "dft", "known_error": "On alloys and other crystals with few anions or none in our tests, it missed measured formation enthalpies by 0.05 eV per atom and volumes by 1.5% on average. Its competing phases and elements may have used any of our builds. Put on one zero, their energies agreed within 0.13 meV per atom in nine of ten, but about one magnetic run in fifty ended in another state."}, "notes": ["A learned potential took the relaxation's first steps, and DFT finished it. No distortion of lower symmetry was looked for, except any that an order of spins or orbitals brings, so the crystal may be unstable against one.", "The values with spin–orbit coupling rest on a further run, with no atom moved. All the others leave it out.", "The hull is built from a list of measured and predicted phases of these elements, in the same method. Most of those were relaxed by a learned potential and then loosely by DFT, which in a few left the potential's cell as it was.", "In our tests the cohesive energies of 22 transition metals missed by 0.4 eV per atom on average, and a compound carries its elements' errors in proportion.", "The states at the Fermi level are averaged over about 0.1 eV.", "The formation energy is relative to bcc Ba, hcp Mg, fcc Ag and fcc Au.", "Our list of phases has no other structure of this formula, so none was compared."], "structure": {"cell": {"a": 4.766, "c": 16.9}, "sites": [["Ba", "3a", 0, 0, 0], ["Mg", "3a", 0, 0, 0.4949], ["Ag", "3a", 0, 0, 0.1986], ["Au", "3a", 0, 0, 0.801]], "relaxed_in": "r²SCAN", "before_relaxation": {"source": "a calculated one from the Alexandria database", "space_group": "R3m", "cell": {"a": 4.807, "c": 16.982}, "sites": [["Ba", "3a", 0, 0, 0], ["Mg", "3a", 0, 0, 0.4933], ["Ag", "3a", 0, 0, 0.2001], ["Au", "3a", 0, 0, 0.7996]]}}, "values": {"formation_energy_eV_per_atom": -0.487, "energy_above_hull_meV_per_atom": 28, "cohesive_energy_eV_per_atom": 3.0, "band_gap_eV": 0.0, "states_at_fermi_level_per_eV_per_atom": 0.53, "unenhanced_sommerfeld_coefficient_mJ_per_K2_per_mol_of_atoms": 1.24, "density_g_per_cm3": 6.99, "volume_Å3_per_atom": 27.7, "magnetic_order": "none", "formation_energy_with_spin_orbit_eV_per_atom": -0.492, "band_gap_with_spin_orbit_eV": 0.0, "states_at_fermi_level_with_spin_orbit_per_eV_per_atom": 0.5, "dimensions_of_bonding": 3, "is_polar": true, "nearest_neighbours_Å": {"Mg–Au": 2.79, "Mg–Ag": 2.82, "Ba–Ag": 3.36}, "neighbours": {"Ba": "4 Ag (1 at 3.36 and 3 at 3.57 Å), 4 Au (1 at 3.36 and 3 at 3.57 Å) and 6 Mg (3 at 3.88 and 3 at 4.00 Å)", "Mg": "3 Au at 2.79 Å, 3 Ag at 2.82 Å and 6 Ba (3 at 3.88 and 3 at 4.00 Å) [distorted icosahedron]", "Ag": "3 Mg at 2.82 Å, 3 Au at 2.96 Å and 4 Ba (1 at 3.36 and 3 at 3.57 Å)", "Au": "3 Mg at 2.79 Å, 3 Ag at 2.96 Å and 4 Ba (1 at 3.36 and 3 at 3.57 Å)"}, "lowest_mixture_of_other_formulas": [{"formula": "BaMg2Au2", "space_group": "I4/mmm", "share_of_atoms": 0.625, "formation_energy_eV_per_atom": -0.65, "structure_is_from": "OQMD"}, {"formula": "BaAg2", "space_group": "P6/mmm", "share_of_atoms": 0.375, "formation_energy_eV_per_atom": -0.291, "structure_is_from": "the Materials Project"}], "energy_above_that_mixture_meV_per_atom": 28}, "notes_on_the_results": {"notes": ["The BaAg₂ in the mixture lies 7 meV per atom below a measured form, which is in space group Imma (COD 2009180).", "No lower state came from starting with parallel spins."]}, "run_times": {"relaxation_and_ground_state": ["The learned potential PET-MAD, first guess at the structure, which DFT may not use (4 atoms): 15 s on 4 vCPUs (AMD EPYC).", "r²SCAN single point, 4 runs (4 atoms): from 9 s (320 k-points, light settings) to 14 s (320 k-points, spin-polarised, light settings) on 4 vCPUs (AMD EPYC), summing to 45 s.", "r²SCAN relaxation (4 atoms, 432 k-points, 4 steps): 17 s on 4 vCPUs (AMD EPYC).", "r²SCAN relaxation (4 atoms, 1,960 k-points, 4 steps): 21 s on 16 vCPUs (AMD EPYC).", "r²SCAN single point with band energies (4 atoms, 448 k-points, bands at 196 k-points): 28 s on 4 vCPUs (AMD EPYC).", "r²SCAN single point with density of states (4 atoms, 1,600 k-points): 31 s on 4 vCPUs (AMD EPYC).", "r²SCAN+SOC single point with density of states (4 atoms, 1,600 k-points): 34 s on 16 vCPUs (AMD EPYC).", "Together these used 24 vCPU-minutes."]}}